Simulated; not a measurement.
{"formula": "Sn2(SO4)3", "space_group": "P-1", "property": "point defect", "of": {"defect": "interstitial H"}, "method": {"name": "DD-RSH-CAM supercell at one k-point, with the atoms held where r²SCAN+rVV10 left them after a search in PBEsol, and corrected for its size", "program": "VASP 6.6.1, with our DFT code for the band gap and the permittivities, and pydefect 0.10.1 for the correction", "known_error": "Hydrogen's levels were 0.13 eV from measured ones on average in eight semiconductors, though in wide gaps it came out deep where a shallow state is also seen."}, "notes": ["Charges from +1 to −3 were calculated, in a supercell of 102 atoms whose images lie 10.5 Å apart. There, at one mean-value k-point, away from Γ, VASP relaxed 19 defect structures with PBEsol, and then, with r²SCAN+rVV10, the best at each charge that the defect held. A relaxation stops, often at its first step in the second functional, once it is predicted to gain under 4 meV more in the first or 8 meV in the second, and that gain is counted. One that runs out of steps may have up to 50 meV left. The size correction (after Kumagai and Oba) uses a static permittivity of 7 to 23 by axis.", "The study in r²SCAN has these doubts. A charge more negative than −1 would be unusual for this defect, and isn't counted. Its last electrons may be trapped on the host's atoms beside it. Whether a charge more negative than −1 is stable isn't known, since that turns on an energy that this method can't give. The hybrid ran only on its structures, so a level beside a charge of −3 isn't settled here either.", "Only its likeliest places were calculated, so a lower one may have been missed. Only the nearest neighbours are listed, so longer bonds may be left out.", "In our tests on nine oxides of Zn, Cd or main-group metals, DD-RSH-CAM's gap was always wider than the measured one, by 0.7 eV on average. So this gap may be too wide, and levels may lie nearer one edge or both than is given.", "The remaining notes are on the crystal's structure and ground state.", "The gap in r²SCAN+rVV10 is typically 20 to 30% too narrow, by our tests."], "caution": "Some of these results are doubtful; see the notes after them.", "structure": {"cell": {"a": 4.828, "b": 8.041, "c": 12.093, "alpha": 88.97, "beta": 86.57, "gamma": 73.51}, "sites": [["Sn", "1a", 0, 0, 0], ["Sn", "1b", 0, 0, 0.5], ["Sn", "2i", 0.2069, 0.4897, 0.2432], ["S", "2i", 0.1391, 0.8409, 0.7505], ["S", "2i", 0.3719, 0.289, 0.513], ["S", "2i", 0.3667, 0.2824, 0.9563], ["O", "2i", 0.0395, 0.6986, 0.7107], ["O", "2i", 0.0642, 0.0672, 0.157], ["O", "2i", 0.1186, 0.9751, 0.6612], ["O", "2i", 0.1901, 0.3638, 0.6081], ["O", "2i", 0.2048, 0.3621, 0.0552], ["O", "2i", 0.2842, 0.1395, 0.4661], ["O", "2i", 0.2966, 0.114, 0.9317], ["O", "2i", 0.3105, 0.7709, 0.0259], ["O", "2i", 0.3234, 0.7882, 0.4485], ["O", "2i", 0.3208, 0.3906, 0.8582], ["O", "2i", 0.3857, 0.4062, 0.4214], ["O", "2i", 0.4337, 0.7841, 0.7851]], "relaxed_in": "r²SCAN+rVV10", "starting_structure": "a calculated one from the Open Quantum Materials Database"}, "values": {"host_band_gap_eV": 6.41, "stable_charges": [1, -1], "further_charges_may_be_stable": true, "transition_levels": [{"charges": "+1/-1", "above_valence_band_eV": 3.85, "below_conduction_band_eV": 2.55}]}, "ground_state": {"method": "r²SCAN+rVV10", "program": "our DFT code", "energy_above_hull_meV_per_atom": 5, "magnetic_order": "none"}, "notes_on_the_results": {"notes": ["VASP then ran DD-RSH-CAM on six of the defect's structures and on the perfect cell, with the atoms held. Those are the states that were stable in r²SCAN or might become so, and the hybrid hasn't tested any other charge. The valence-band top is the perfect cell's highest level, moved by r²SCAN's step from its k-point to the true top, and the gap of 6.4 eV is DD-RSH-CAM's by our DFT code. These values leave out spin–orbit coupling, which hardly changes the ground state's gap. DD-RSH-CAM's share of exact exchange falls from 100% at short range to 33% at long range, which is the inverse of the crystal's electronic permittivity, and is half way between at 0.4 Å.", "As the Fermi level rises through the gap, the defect's charge seems to go from +1 to −1, then −3. (+1/−1) lies 3.85 eV above the valence-band top and 2.55 eV below the conduction-band bottom. It takes more than one electron at once (negative U), and there the charge 0 lies 0.70 eV higher. (−1/−3) isn't settled, and came out 3.89 eV above the valence-band top and 2.51 eV below the conduction-band bottom. It takes more than one electron at once (negative U), and there the charge −2 lies 0.97 eV higher.", "Counting from the valence-band top, the study from r²SCAN+rVV10's energies, in HSE06's gap of 4.6 eV, has (+1/−1) at 2.67 eV; (−1/−3) at 2.73 eV. That puts (+1/−1) 1.95 eV and (−1/−3) 1.88 eV below HSE06's conduction-band bottom. Not all of that study's levels are settled.", "At a charge of +1, it has 1 O at 1.04 Å. At a charge of −1, it has 2 O at 1.19 Å, and 3 O atoms have moved 0.6 to 0.7 Å off their sites. At a charge of −3, it has 1 O at 1.03 Å, and 3 O atoms have moved 0.8 to 1.0 Å off their sites.", "At a charge of −1, DD-RSH-CAM leaves a force of 0.9 eV/Å, net of any in the perfect cell, on an atom, so that state might gain up to some tenths of an eV by relaxing.", "In r²SCAN+rVV10 the lowest state at a charge of −1 came from the proton's own structure, and lies 0.05 eV below the best from the other starting structures."]}, "run_times": {"this_property": ["Our DFT code, r²SCAN DFPT permittivity and Born charges with their ground state (34 atoms, 24 k-points, further k-points of its own for the field's response): 27 s on 16 vCPUs (AMD EPYC).", "Our DFT code, RPA@r²SCAN dielectric matrix at one q-point with its ground state (34 atoms, 2 k-points, 1,875 empty bands, 150 eV screening cutoff): 75 s on 16 vCPUs (AMD EPYC).", "Our DFT code, DD-RSH-CAM single point (34 atoms, 16 k-points): 3.3 min on 16 vCPUs (AMD EPYC).", "Our DFT code, DD-RSH-CAM's screened stand-in single point with band energies (34 atoms, 16 k-points, bands at 5 k-points): 5.7 min on 16 vCPUs (AMD EPYC).", "Our DFT code, r²SCAN single point, 2 runs (34 atoms): 9 s (24 k-points) and 26 s (96 k-points) on 16 vCPUs (AMD EPYC).", "Our DFT code, r²SCAN single point with band energies, 4 runs (34 atoms): from 18 s (48 k-points, bands at 4 k-points) to 66 s (24 k-points, bands at 74 k-points) on 16 vCPUs (AMD EPYC), summing to 2.2 min.", "Our DFT code, HSE06 single point with band energies (34 atoms, 16 k-points, bands at 5 k-points): 4.7 min on 16 vCPUs (AMD EPYC).", "Our DFT code, r²SCAN DFPT Γ-point phonons, permittivity and Born charges with their ground state (34 atoms, 24 k-points, further k-points of its own for the field's response): 2.3 min on 16 vCPUs (AMD EPYC).", "pydefect, finite-size charge corrections, 27 runs: 2 to 4 s each on 4 vCPUs, summing to 87 s.", "Its runs, timed or not, include those on the perfect crystal, and the semilocal search for the defect's structures."]}}